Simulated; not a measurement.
{"title": "H₂O breaking the last Ge–Ge back bond of (*Ge)GeF₃, on Ge(111), with one H on each top Ge atom", "sort": "cleavage of the last back bond", "process": "chemical etching, by neutral molecules or atoms in a vacuum, with no ions, light or solvent", "equation": "(*Ge)GeF₃ + H₂O(g) → *GeH + GeF₃(OH)(g)", "notation": "A star marks an atom that is bound to the rest of the solid, a dot a dangling bond, and (g) one molecule or atom in the gas.", "surface": "Ge(111), with one H on each top Ge atom. In place of one H, a further Ge atom with F, F and F was bound to the surface.", "molecules": ["H₂O, water"], "series": [{"series": "A molecule breaks one of a surface atom's bonds (the proton's relay: none; the surface: Ge(111), with one H on each top Ge atom; the site: 1; the bond: to *Ge (a back bond); the atom's end groups: F₃; the atom's bonds to the solid: 1; the added atom: Ge)", "what_changes": "the etchant", "here": "H₂O"}, {"series": "A molecule breaks one of a surface atom's bonds (the etchant: H₂O; the proton's relay: none; the surface: Ge(111), with one H on each top Ge atom; the site: 1; the bond: to *Ge (a back bond); the atom's bonds to the solid: 1; the added atom: Ge)", "what_changes": "the atom's end groups", "here": "F₃"}], "method": {"slab": "The slab was cut from the bulk crystal, with 3 bilayers and an H-capped back. The lowest bilayer and its H are held. For this record DFT relaxed all but the 27 held atoms of the slab's 75 (Ge₅₅H₁₇F₃), in a periodic cell of 12.00 by 12.00 Å at 120° (1.25 nm²) that is 27.5 Å high. The cell's sides and the held atoms' places were set beforehand, with our DFT code, another plane-wave PAW code.", "dft": "Plane-wave PAW DFT in VASP 6.6.1, with a cutoff of 500 eV, a 2×2 mesh of k-points shifted from Γ by 0.5 and 0.5 of a step, Gaussian smearing of 0.01 eV and a dipole correction. Each gas is one molecule in a box, at the same cutoff. The PAW datasets are VASP's F_GW_new, Ge_GW, Ge_d, H_GW and O_GW_new, whose projectors are applied in real space on slabs. Of an element's two, the one with the d shell as valence is for its atoms in the bonds that the search named, those that leave, those bound to N, O or F before the step, and a gas's. Structures were converged on r²SCAN+rVV10's own forces, to 0.045 eV/Å unless a doubt says otherwise, by our optimiser, in which a learned potential only chooses the next point. Each energy is then a single point from a fresh start, with its total moment held at a whole number. Where a closed shell on a slab had orbitals that polarise easily, or a narrow gap, a start with opposed moments was tried too, and a triplet if that won, if the gap was narrow or, in r²SCAN+rVV10, if one atom had filled and empty levels close together. A molecule with a small gap was tried at other total moments. Other methods began from r²SCAN+rVV10's moments, and on a slab kept an open shell's total. The lowest state is given, and that search can miss a lower one. The values in HSE06-D3(BJ), rev-vdW-DF2 and RPBE are such single points on r²SCAN+rVV10's structures, and not those methods' own minima or saddles. RPBE has no dispersion term, so can put a state that dispersion binds, as it does a large adsorbed molecule, far too high. Short launches in RPBE start each run, seed its spins, and print the charges of r²SCAN+rVV10's orbitals, which they then hold still. Their energies and forces, of which VASP can warn, aren't used. HSE06's exact exchange is on VASP's coarser grid (PRECFOCK = Fast), which by an estimate puts about 1% of such cases off by 0.02 to 0.05 eV, or over 10% of a small value.", "search": "Paths were searched with the potential PET-MAD (PET-MAD-S 1.6, learned from r²SCAN without spin), with D3(BJ) added. From 1 choice of reacting atoms it relaxed 110 poses with the bonds half made, tried to climb from 16 of them to saddles, and drove the bonds from 10 other starts, and found 26 paths, repeats included. 4 of the lowest paths were then tried in DFT. The record gives one that runs downhill from the gas if there is one, and otherwise the lowest, preferring those without side reactions. Each saddle has a negative curvature in DFT, and was followed down on both sides. A lower path, or another reaction altogether, may exist. Any barrier between the gas and the path's start wasn't searched for in DFT. Beside those counts, a second search from 36 new starts, with another learned potential, offered DFT one further path. The lowest product was also sought by a second search, from new starts.", "clusters": "A value “on a cluster” is the slab's in HSE06-D3(BJ), plus the named method's less HSE06-D3(BJ)'s on H11F3Ge5O, which is cut from each structure around the reacting atoms, with H on its 9 cut bonds. A gas is its own cluster. Those runs are PySCF's, all-electron and scalar-relativistic (X2C), with density fitting and no counterpoise correction. The functionals are in x2c-TZVPPall with added diffuse functions, and the VV10 and rVV10 terms are evaluated on densities that were converged without them. Whatever the cluster leaves out, such as most of a molecule's binding by dispersion, stays the hybrid's. As a test of the cut, the change from r²SCAN+rVV10 to HSE06-D3(BJ) in the barrier differs by 0.01 eV between cluster and slab, or 1% of that value. In six steps of deposition, ωB97M-V's values on a cluster lay a mean 0.07 eV (6%) from its values on the whole slab in our DFT code, mostly binding more, and 0.19 eV (25%) for one adsorption.", "zero_point_terms": "They are harmonic, from the vibrations of 11 atoms at and around the reacting bonds, with all the others held. DFT's are from central differences of 0.03 Å, which soften the turning of an X–H, so that a free H₂'s or HF's reads up to about 200i cm⁻¹. "}, "known_errors": ["Where 17 saddles from the same search were set against experiments, mostly for small molecules on silicon and metals, r²SCAN+rVV10's energy from the gas was off by 0.38 eV on average (70% of their mean size), and too low in 16. Against seven measured activation energies of eliminations from silanes, halodisilanes and germanes in the gas, r²SCAN+rVV10 with zero-point terms was off by 0.18 eV on average (8%), and missed our mark on the changes between like reactions (0.28 eV off, or about 100% of their mean size). On those molecules ωB97M-V (7%) and CCSD(T) (5%) met our marks. The highest step of one atom's removal didn't predict the measured activation energies of eight whole etches of Si and SiO₂, and missed our mark. Three of those, all by halogens or their atoms, had a stage for which no path to a stable product was found, and the other five were off by 0.8 eV on average (about 80%). These checks, and any counts of repeated searches, are from calculations in our DFT code, another code. The quickest 26 of 28 steps that were searched afresh in both codes had the same sort of outcome, though in one a search found only a part of the path. Their r²SCAN+rVV10 barriers and other energies differed by a mean 0.018 eV (under 2%), and by at most 0.05 eV but for two reaction energies (0.13 and 0.28 eV), whose searches probably found different products. The other 2 weren't compared.", "In a random 44 steps with a whole barrier, a harder search from another seed moved that by a mean 0.04 eV (3%), and lowered no highest saddle by over 0.05 eV, but in two it found only a barrier 0.3 or 0.5 eV (5 or 48%) higher. Of eight with a partial or stray path, it lowered one by 1.05 eV (75% of those barriers' mean). Of 11 with no barrier, it gave a saddle in one. ", "Energies are electronic ones, extrapolated to no smearing, with no zero-point, thermal or entropy terms and no spin–orbit coupling. They hold for this slab and coverage, and the slab's size wasn't varied for this case."], "reacting_bonds": {"mechanism_searched": "The reacting Ge atom gains OH, and the Ge atom from which it parts gains H.", "site_and_mechanism": "directly", "bonds_to_form": ["Ge72–O76", "Ge46–H77"], "bonds_to_break": ["O76–H77", "Ge72–Ge46"]}, "outcome": "One saddle was found on the path.", "values": [{"quantity": "barrier", "definition": "The energy of the saddle less that of the path's start.", "eV": {"r²SCAN+rVV10": 2.18, "HSE06-D3(BJ)": 2.32, "rev-vdW-DF2": 2.11, "RPBE": 2.11, "ωB97M-V on a cluster": 2.51}, "agreement": "The slab's 3 methods with dispersion span 0.21 eV, or 10% of r²SCAN+rVV10's value.", "zero_point_term_to_add_eV": {"r²SCAN+rVV10": -0.16}}, {"quantity": "saddle's energy from the gas", "definition": "The energy of the saddle less that of the reactants apart. It's negative where the saddle lies below the gas's level.", "eV": {"r²SCAN+rVV10": 1.79, "HSE06-D3(BJ)": 2.05, "rev-vdW-DF2": 1.8, "RPBE": 2.22, "ωB97M-V on a cluster": 2.18}, "agreement": "The slab's 3 methods with dispersion agree on the sign, and span 0.26 eV, or 15% of r²SCAN+rVV10's value. RPBE, without dispersion, has the same sign as r²SCAN+rVV10.", "zero_point_term_to_add_eV": {"r²SCAN+rVV10": -0.08}}, {"quantity": "reverse barrier", "definition": "The energy of the saddle less that of the path's end.", "eV": {"r²SCAN+rVV10": 1.4, "HSE06-D3(BJ)": 1.55, "rev-vdW-DF2": 1.27, "RPBE": 1.55, "ωB97M-V on a cluster": 1.77}, "agreement": "The slab's 3 methods with dispersion span 0.28 eV, or 20% of r²SCAN+rVV10's value.", "zero_point_term_to_add_eV": {"r²SCAN+rVV10": -0.08}}, {"quantity": "largest rise", "definition": "Each method's own largest rise from one state to a later one, between the reactants and the products, among the states that it calculated. In r²SCAN+rVV10 it's from the path's start to the saddle.", "eV": {"r²SCAN+rVV10": 2.18, "HSE06-D3(BJ)": 2.32, "rev-vdW-DF2": 2.11, "RPBE": 2.22, "ωB97M-V on a cluster": 2.51}, "agreement": "The slab's 3 methods with dispersion span 0.21 eV, or 10% of r²SCAN+rVV10's value.", "zero_point_term_to_add_eV": {"r²SCAN+rVV10": -0.16}}, {"quantity": "adsorption energy", "definition": "The energy of the path's start less that of the reactants apart. It's negative where the gas binds, before it reacts. Only places near the reacting sites were searched.", "eV": {"r²SCAN+rVV10": -0.39, "HSE06-D3(BJ)": -0.27, "rev-vdW-DF2": -0.3, "RPBE": 0.12, "ωB97M-V on a cluster": -0.32}, "agreement": "The slab's 3 methods with dispersion agree on the sign, and span 0.12 eV, or 31% of r²SCAN+rVV10's value. RPBE, without dispersion, has the opposite sign to r²SCAN+rVV10.", "zero_point_term_to_add_eV": {"r²SCAN+rVV10": 0.08}}, {"quantity": "reaction energy", "definition": "The energy of the products apart less that of the reactants apart. It's negative where the step releases energy. The surface after was relaxed from this path's end, and may not be in its lowest form.", "eV": {"r²SCAN+rVV10": 0.66, "HSE06-D3(BJ)": 0.8, "rev-vdW-DF2": 0.76, "RPBE": 0.49, "ωB97M-V on a cluster": 0.7}, "agreement": "The slab's 3 methods with dispersion agree on the sign, and span 0.14 eV, or 21% of r²SCAN+rVV10's value. RPBE, without dispersion, has the same sign as r²SCAN+rVV10.", "zero_point_term_to_add_eV": {"r²SCAN+rVV10": -0.03}}, {"quantity": "reaction energy before anything leaves", "definition": "The energy of the path's end less that of the reactants apart.", "eV": {"r²SCAN+rVV10": 0.38, "HSE06-D3(BJ)": 0.5, "rev-vdW-DF2": 0.53, "RPBE": 0.67, "ωB97M-V on a cluster": 0.42}, "agreement": "The slab's 3 methods with dispersion agree on the sign, and span 0.15 eV, or 39% of r²SCAN+rVV10's value. RPBE, without dispersion, has the same sign as r²SCAN+rVV10.", "zero_point_term_to_add_eV": {"r²SCAN+rVV10": -0.01}}, {"quantity": "desorption energy of what leaves", "definition": "The energy of the products apart less that of the path's end. It includes the surface's relaxation afterwards, and no barrier to it was searched for.", "eV": {"r²SCAN+rVV10": 0.28, "HSE06-D3(BJ)": 0.3, "rev-vdW-DF2": 0.23, "RPBE": -0.18, "ωB97M-V on a cluster": 0.28}, "agreement": "The slab's 3 methods with dispersion agree on the sign, and span 0.07 eV, or 25% of r²SCAN+rVV10's value. RPBE, without dispersion, has the opposite sign to r²SCAN+rVV10.", "zero_point_term_to_add_eV": {"r²SCAN+rVV10": -0.02}}], "rate_constants": {"about": "log₁₀ of rates in s⁻¹ over one saddle at one site, by harmonic transition-state theory. Each takes its method's energies, and r²SCAN+rVV10's quantum vibrations of the atoms that the zero-point terms cover, with those under 50 cm⁻¹ raised to that. The spread is that of the methods with dispersion. It isn't the whole error, since tunnelling, other paths, anharmonic motion and the other atoms' entropy are left out. None is given where a barrier is too low for the theory, or from a molecule that the method binds by under 3kT. They haven't been checked against measurements, and aren't rates of growth or etching.", "tables": [{"of": "From the gas over the saddle. It's for a free site and an ideal gas at 1 Torr, and holds while adsorbed molecules mostly desorb again. None is given where they would mostly fill the site.", "rates": [{"celsius": 25, "log10_per_second": {"r²SCAN+rVV10": -26.2, "HSE06-D3(BJ)": -30.7, "rev-vdW-DF2": -26.5, "RPBE": -33.6, "ωB97M-V on a cluster": -32.9}, "spread_in_decades": 6.7}, {"celsius": 250, "log10_per_second": {"r²SCAN+rVV10": -14.0, "HSE06-D3(BJ)": -16.5, "rev-vdW-DF2": -14.1, "RPBE": -18.2, "ωB97M-V on a cluster": -17.8}, "spread_in_decades": 3.8}, {"celsius": 600, "log10_per_second": {"r²SCAN+rVV10": -7.3, "HSE06-D3(BJ)": -8.8, "rev-vdW-DF2": -7.4, "RPBE": -9.8, "ωB97M-V on a cluster": -9.6}, "spread_in_decades": 2.3}]}, {"of": "From the path's start over the saddle. The molecule can desorb instead, so this doesn't rank gases by how readily they react.", "rates": [{"celsius": 25, "log10_per_second": {"r²SCAN+rVV10": -22.0, "HSE06-D3(BJ)": -24.4, "rev-vdW-DF2": -20.7, "RPBE": null, "ωB97M-V on a cluster": -27.5}, "spread_in_decades": 6.8}, {"celsius": 250, "log10_per_second": {"r²SCAN+rVV10": -7.4, "HSE06-D3(BJ)": -8.8, "rev-vdW-DF2": -6.7, "RPBE": null, "ωB97M-V on a cluster": -10.5}, "spread_in_decades": 3.8}, {"celsius": 600, "log10_per_second": {"r²SCAN+rVV10": 0.4, "HSE06-D3(BJ)": null, "rev-vdW-DF2": null, "RPBE": null, "ωB97M-V on a cluster": -1.5}}]}, {"of": "Backwards from the path's end over the saddle. The molecule can desorb instead, so this doesn't rank gases by how readily they react.", "rates": [{"celsius": 25, "log10_per_second": {"r²SCAN+rVV10": -10.3, "HSE06-D3(BJ)": -12.7, "rev-vdW-DF2": -8.1, "RPBE": null, "ωB97M-V on a cluster": -16.5}, "spread_in_decades": 8.4}, {"celsius": 250, "log10_per_second": {"r²SCAN+rVV10": -0.6, "HSE06-D3(BJ)": -2.0, "rev-vdW-DF2": 0.7, "RPBE": null, "ωB97M-V on a cluster": -4.1}, "spread_in_decades": 4.8}, {"celsius": 600, "log10_per_second": {"r²SCAN+rVV10": 4.6, "HSE06-D3(BJ)": 3.8, "rev-vdW-DF2": null, "RPBE": null, "ωB97M-V on a cluster": 2.5}}]}]}, "notes": ["A separate search over sites and conformers found no product of this equation alone that lies more than 0.05 eV below this path's."], "states": {"about": "All of these are r²SCAN+rVV10's, unless a key names another method. An atom's number is its place in the cell, and a bonded neighbour is any atom within about 1.3 times the sum of the covalent radii, which at a saddle can be a mere contact. Energies count from the surface before the step, with any arriving gas far away. An imaginary wavenumber is from DFT's curvature along a direction that the optimiser's model gave, so its size is roughly a lower limit. Stiff vibrations are the harmonic ones above 1300 cm⁻¹, of the atoms around the reacting bonds alone. A slab's gap and edges are those of the whole thin slab at its k-points, surface states and underside included, so they aren't the material's own. Those points omit Γ, so they can overstate even the slab's gap, and serve only to compare states. Where a molecule has no bound empty level, its LUMO is a state of its box. The dipole is the whole cell's, and is positive where its positive end is on top. Bader's charges are left out where their basins were doubtful, and on a slab with covalent bonds between like atoms, where their signs can mislead. Hirshfeld's are on another scale, and are usually several times smaller. ", "in_order": [{"state": "the surface before the step", "is": "a minimum", "lengths_Å": {"Ge72–Ge46": 2.41}, "bonded_neighbours_Å": {"Ge46": "Ge72 2.41, Ge40 2.44, Ge39 2.44, Ge37 2.44", "Ge72": "F75 1.73, F73 1.73, F74 1.73, Ge46 2.41"}, "hirshfeld_charges_e": {"Ge46": 0.01, "Ge72": 0.5}, "gap_eV": {"r²SCAN+rVV10": 1.48, "HSE06-D3(BJ)": 1.82}, "band_edges_from_the_vacuum_eV": {"r²SCAN+rVV10": {"highest_filled": -5.56, "lowest_empty": -4.08}, "HSE06-D3(BJ)": {"highest_filled": -5.74, "lowest_empty": -3.93}}, "dipole_e_Å": -0.6}, {"state": "the arriving gas", "is": "a molecule of H₂O", "lengths_Å": {"O76–H77": 0.96}, "stiff_vibrations_per_cm": [1629, 3778, 3882], "bonded_neighbours_Å": {"O76": "H77 0.96, H78 0.96", "H77": "O76 0.96"}, "hirshfeld_charges_e": {"O76": -0.31, "H77": 0.15}, "homo_lumo_gap_eV": {"r²SCAN+rVV10": 7.19, "HSE06-D3(BJ)": 7.95}}, {"state": "the path's start", "is": "a minimum", "energy_eV": -0.39, "lengths_Å": {"Ge72–O76": 2.75, "Ge46–H77": 4.0, "O76–H77": 0.97, "Ge72–Ge46": 2.43}, "stiff_vibrations_per_cm": [1622, 3715, 3810], "bonded_neighbours_Å": {"Ge46": "Ge72 2.43, Ge39 2.44, Ge40 2.44, Ge37 2.45", "Ge72": "F73 1.74, F75 1.74, F74 1.74, Ge46 2.43", "O76": "H77 0.97, H78 0.97", "H77": "O76 0.97"}, "hirshfeld_charges_e": {"Ge46": 0.02, "Ge72": 0.49, "O76": -0.24, "H77": 0.15}, "gap_eV": {"r²SCAN+rVV10": 1.48, "HSE06-D3(BJ)": 1.81}, "dipole_e_Å": -0.33}, {"state": "the saddle", "is": "a saddle", "energy_eV": 1.79, "lengths_Å": {"Ge72–O76": 1.87, "Ge46–H77": 1.81, "O76–H77": 1.3, "Ge72–Ge46": 2.86}, "angles_deg": {"H77–O76–Ge72": 75, "Ge46–Ge72–O76": 78, "O76–H77–Ge46": 162, "Ge72–Ge46–H77": 43}, "imaginary_wavenumber_per_cm": 1216, "stiff_vibrations_per_cm": [3632], "bonded_neighbours_Å": {"Ge46": "H77 1.81, Ge40 2.45, Ge37 2.45, Ge39 2.46, Ge72 2.86", "Ge72": "F74 1.72, F75 1.73, F73 1.74, O76 1.87, Ge46 2.86", "O76": "H78 0.97, Ge72 1.87", "H77": "Ge46 1.81"}, "hirshfeld_charges_e": {"Ge46": -0.02, "Ge72": 0.62, "O76": -0.2, "H77": 0.04}, "gap_eV": {"r²SCAN+rVV10": 1.47, "HSE06-D3(BJ)": 1.81}, "dipole_e_Å": -0.23}, {"state": "the path's end", "is": "a minimum", "energy_eV": 0.38, "lengths_Å": {"Ge72–O76": 1.73, "Ge46–H77": 1.54, "O76–H77": 3.08, "Ge72–Ge46": 4.25}, "stiff_vibrations_per_cm": [2050, 3678], "bonded_neighbours_Å": {"Ge46": "H77 1.54, Ge37 2.44, Ge39 2.44, Ge40 2.44", "Ge72": "F75 1.70, F74 1.70, F73 1.71, O76 1.73", "O76": "H78 0.97, Ge72 1.73", "H77": "Ge46 1.54"}, "hirshfeld_charges_e": {"Ge46": 0.06, "Ge72": 0.72, "O76": -0.27, "H77": -0.07}, "gap_eV": {"r²SCAN+rVV10": 1.48, "HSE06-D3(BJ)": 1.82}, "dipole_e_Å": -0.3}, {"state": "the surface after the step", "is": "a minimum", "lengths_Å": {"Ge46–H77": 1.54}, "stiff_vibrations_per_cm": [2038], "bonded_neighbours_Å": {"Ge46": "H77 1.54, Ge39 2.44, Ge40 2.44, Ge37 2.44", "H77": "Ge46 1.54"}, "hirshfeld_charges_e": {"Ge46": 0.05, "H77": -0.06}, "gap_eV": {"r²SCAN+rVV10": 1.49, "HSE06-D3(BJ)": 1.82}, "band_edges_from_the_vacuum_eV": {"r²SCAN+rVV10": {"highest_filled": -4.69, "lowest_empty": -3.2}, "HSE06-D3(BJ)": {"highest_filled": -4.87, "lowest_empty": -3.05}}, "dipole_e_Å": 0.0}, {"state": "the leaving gas", "is": "a molecule of GeHOF₃", "lengths_Å": {"Ge72–O76": 1.73}, "stiff_vibrations_per_cm": [3800], "bonded_neighbours_Å": {"Ge72": "F73 1.70, F74 1.70, F75 1.71, O76 1.73", "O76": "H78 0.96, Ge72 1.73"}, "hirshfeld_charges_e": {"Ge72": 0.74, "O76": -0.28}, "homo_lumo_gap_eV": {"r²SCAN+rVV10": 6.93, "HSE06-D3(BJ)": 8.23}}]}, "structures": {"about": "Positions in Å of the reacting groups and the atoms that hold them, with the vacuum along +z. The minima and saddles are r²SCAN+rVV10's. The slab is periodic in its plane, so two bonded atoms may be printed a cell apart.", "the path's start": "Ge37 1.97 8.11 14.08; Ge39 4.00 4.58 14.04; Ge40 6.04 8.10 14.08; Ge46 4.00 6.92 14.75; Ge72 4.06 6.62 17.15; F73 5.49 7.08 18.03; F74 2.73 7.16 18.16; F75 4.02 4.91 17.51; O76 4.04 9.37 17.25; H77 4.84 9.36 17.80; H78 3.31 9.22 17.87", "the saddle": "Ge37 1.99 8.08 14.04; Ge39 4.00 4.61 14.12; Ge40 6.01 8.07 14.03; Ge46 4.00 6.96 14.87; Ge72 4.14 6.47 17.69; F73 5.68 5.77 17.28; F74 4.31 6.38 19.40; F75 2.69 5.55 17.50; O76 3.93 8.33 17.62; H77 4.07 7.96 16.38; H78 4.61 8.87 18.08", "the path's end": "Ge37 2.00 8.08 14.04; Ge39 4.01 4.61 14.07; Ge40 5.99 8.09 14.09; Ge46 3.99 6.92 14.84; Ge72 5.76 6.81 18.70; F73 5.90 5.47 17.64; F74 6.71 6.42 20.06; F75 4.15 6.92 19.22; O76 6.20 8.31 17.96; H77 3.93 6.95 16.39; H78 7.00 8.21 17.42"}, "run_times": ["relaxations with the learned potential PET-MAD and D3(BJ) (75 atoms): 36 s on 8 vCPUs (AMD EPYC).", "search for the step's paths with the learned potential PET-MAD and D3(BJ) (78 atoms): 1,124 s on 16 vCPUs (Intel Xeon).", "starts for a second search with the learned potential PET-MAD and D3(BJ) (78 atoms): 207 s on 8 vCPUs (Intel Xeon).", "searches for saddles and their ends with a learned potential, and not DFT (78 atoms): 40 s on one shared H100.", "single points on a second search's paths with the learned potential PET-MAD and D3(BJ) (78 atoms): 66 s on 4 vCPUs (AMD EPYC).", "search for the lowest product with the learned potential PET-MAD and D3(BJ) (78 atoms): 88 s on 16 vCPUs (AMD EPYC).", "first guesses at the step's saddles with the learned potential PET-MAD and D3(BJ) (78 atoms): 309 s on 16 vCPUs (AMD EPYC).", "relaxations with a learned potential, and not DFT (72 atoms): 19 s on one shared H100.", "checks of the proposed structures with the learned potential PET-MAD and D3(BJ) (78 atoms): 37 s on 8 vCPUs (Intel Xeon).", "single points of a molecule or a capped cluster in HSE06-D3(BJ), ωB97M-V, r²SCAN+rVV10, in a triple-zeta basis, in PySCF, 4 runs (17 to 20 atoms): 136 to 209 s each on 16 vCPUs (AMD EPYC, Intel Xeon).", "single points of a molecule or a capped cluster in HSE06-D3(BJ), ωB97M-V, r²SCAN+rVV10, in a triple-zeta basis, in PySCF, 3 runs (3 to 14 atoms): 12 to 84 s each on 8 vCPUs (AMD EPYC)."]}